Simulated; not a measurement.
{"property": "adsorption energy", "adsorbate": "hexyne", "adsorbate_name": "3-hexyne", "adsorbate_formula": "C6H10", "surface": "dried amorphous SiO₂, with strained, exposed Si and 1.4 free OH per nm²", "series": ["Adsorption of hexyne on amorphous SiO₂, changing how the surface is ended"], "definition": "The energy of the slab with one adsorbate, less those of the relaxed clean slab and the free adsorbate, so that a negative one means binding. It has no zero-point, thermal or spin–orbit term.", "method": "Plane-wave PAW DFT, with a dipole correction and Gaussian smearing of 0.01 eV, extrapolated to none. r²SCAN+rVV10 relaxed the slabs at a cutoff of 570 eV with the Γ point. rev-vdW-DF2, RPBE-D3, HSE06-D3 and ωB97M-V are self-consistent single points on those structures, at 510 eV (570 for ωB97M-V). D3 is the dftd3 library's, with zero damping for RPBE and Becke–Johnson damping for HSE06. The free adsorbate is in a box, at Γ, relaxed from a conformer that the learned potential OrbMol chose. The DFT code's cutoffs are the middle of a smooth edge, and its single points have its search for lower electronic states. The slab's runs have no spin, and that with the adsorbate was tested for a magnetic state.", "slab": "The slab was cut from a glass that the learned potential PET-MAD-S 1.6 quenched from the melt, and that r²SCAN+rVV10 relaxed to zero stress. Its lower part is held, and the cut bonds there are capped with H or OH. That potential chose which silanols to condense, and annealed the top, and r²SCAN+rVV10 then chose among several forms. Its cell has 58 O, 29 Si and 8 H, and one adsorbate on one side, which is 0.69 per nm².", "search": "The learned potential PET-MAD with D3 and another learned potential proposed poses from 240 starts and 48 further moves. DFT took a few steps in 12 trials, and went on to relax 4. The search was for the whole molecule, and didn't look for its reactions, whose products may lie much lower. Starts were put in contact, so a barrier may lie between the gas and a structure here.", "known_errors": "Against 14 measured energies of small molecules on hydroxylated silica, r²SCAN+rVV10 failed our check. It missed them by 0.51 eV on average (95% of their mean), mostly binding too strongly, and changes between like cases by 0.30 eV (326%). The other methods' errors in the energies were 83% in rev-vdW-DF2, 78% in RPBE-D3, 101% in HSE06-D3 and 93% in ωB97M-V. All but one of those cases set a powder against the best site of a small patch of glass, which has deep hollows and strained Si. They leave out additions across a Si–O bond, by a rule made after the first results. On quartz, the one crystal, r²SCAN+rVV10's error was 5%. In 76 adsorptions of molecules on silicon and, less often, its oxide and nitride, mostly weak ones, the mean differences from our values corrected to CCSD(T) were 8% (0.05 eV) for r²SCAN+rVV10, 10% for rev-vdW-DF2, 12% for ωB97M-V, 15% for RPBE-D3 and 17% for HSE06-D3. In 70 random cases, two searches that were at least as thorough as this one differed by over 0.05 eV in five (by up to 1.2 eV, or about 50%), and in a sixth only one of them found a minimum with the molecule whole. So a lower structure is missed in a few per cent or more. In 25 cases, 1.3 to 2 times the area moved the energy by 0.02 eV on average (1%), and 0.19 at most. In 27 cases on nine crystalline faces, a slab half as thick again moved it by 0.01 eV on average (1%) and 0.08 at most, but on rutile TiO₂(110) the thickness moved it by up to 0.3 eV (12%). ", "notes": ["This is one patch of 1.5 nm² of one glass, whose sites differ from each other and from other patches'. It has strained small rings, and hollows about 5 Å deep. Its two silanols are a vicinal pair, with no hydrogen bond. One top Si is strongly flattened, and may be unusually reactive.", "The energies here count from a higher, metastable form."], "adsorption_energy_eV": {"r²SCAN+rVV10": -0.87, "rev-vdW-DF2": -0.79, "RPBE-D3": -0.79, "HSE06-D3": -0.9, "ωB97M-V": -0.89}, "lower_product_from_another_start": {"about": "So in r²SCAN+rVV10 the whole adsorbate is at best metastable. The barrier to this wasn't calculated and may be high, and other products may lie lower.", "binding": "1 of its C is bonded to 1 Si of the surface; 1 of its C is bonded to 1 O of the surface. It has gone into one of the slab's bonds. Within the slab 1 Si–O bond opened."}, "log10_of_the_desorption_rate_per_s": {"about": "Only an estimate, which takes the binding energy for the barrier. Its prefactor of 1e16 per second is assumed, and could be off by two or three powers of ten. Each 0.1 eV of error in the energy is about another, and r²SCAN+rVV10 mostly binds too strongly, so the true rate is probably higher, and may lie outside the range. A reaction may come first.", "150 °C": {"r²SCAN+rVV10": 6, "range_over_the_functionals": [5, 7]}, "300 °C": {"r²SCAN+rVV10": 8, "range_over_the_functionals": [8, 9]}}, "in_r²SCAN+rVV10": {"geometry": {"about": "A bond here is a distance within 0.4 Å of the sum of two covalent radii, or 0.3 Å with H, and a partial one within about 0.7 Å.", "binding": "Its C is near enough to the surface's Si for a long or partial bond.", "bonds_to_the_surface": {"adsorbate C (which had bonds to 2 C) to surface Si (which had bonds to 4 O)": {"ang": [2.41], "bond_index_ICOBI": [0.18]}}, "height_of_its_lowest_C_over_the_outermost_O_ang": -0.04, "its_most_changed_bonds_free_and_adsorbed_ang": {"C–C": [[1.205, 1.217], [1.453, 1.458], [1.453, 1.456], [1.532, 1.532]]}, "angles_free_and_adsorbed_deg": {"at its bonded C": [[178.6], [174.4]]}, "largest_move_in_the_slab_but_for_H_ang": {"O": 0.31}, "shortest_distance_to_its_periodic_images_ang": 6.41}, "parts_of_the_energy_eV": {"straining_the_slab": 0.7, "straining_the_adsorbate": 0.05, "between_its_periodic_images_without_the_slab": 0.0, "joining_the_two_in_those_shapes": -1.62}, "rVV10's_term_within_the_whole_eV": -0.4, "bader_charges_e": {"net_on_the_adsorbate's_atoms": 0.12, "at_its_closest_bonds_before_and_after": {"adsorbate C (which had bonds to 2 C)": [-0.21, -0.26], "surface Si (which had bonds to 4 O)": [3.31, 3.25]}}, "dipole_of_the_free_adsorbate_debye": 0.13, "shift_of_the_vacuum_level_on_adsorption_eV": -0.74, "structure": {"about": "In Å, from the slab's nearest atom, with z along the outward normal.", "cell_ang": [[12.048, 0.0, 0.0], [-0.184, 12.041, 0.0], [0.0, 0.0, 34.0]], "adsorbate": ["C 1.03 -2.78 -0.32", "C -0.32 -2.59 0.38", "C -1.14 -3.79 0.40", "C -1.78 -4.82 0.53", "C -2.42 -6.11 0.75", "C -1.62 -6.98 1.73", "H 1.62 -3.55 0.19", "H 1.60 -1.85 -0.30", "H 0.88 -3.08 -1.35", "H -0.91 -1.82 -0.13", "H -0.18 -2.27 1.42", "H -3.44 -5.95 1.12", "H -2.52 -6.62 -0.21", "H -0.63 -7.19 1.34", "H -2.14 -7.93 1.87", "H -1.52 -6.49 2.70"], "nearest_atoms_of_the_slab": ["H 0.00 0.00 0.00", "Si -2.36 -3.96 -1.66", "O -3.05 -2.52 -1.02", "O -1.40 -5.30 -2.10", "O -1.37 -2.94 -2.58", "O -3.87 -4.78 -1.54", "O 0.81 -4.59 -3.55", "O 0.54 -8.67 -0.67", "O 2.41 -2.52 -3.76", "O 0.42 0.85 -0.11", "Si 2.34 -4.15 -3.84", "O 3.31 -4.84 -2.74", "O 0.08 -1.33 -4.13", "Si -0.22 -5.78 -3.12", "O -4.15 -9.61 -0.44", "Si -1.27 -2.21 -4.00", "Si 1.68 -1.14 -4.24", "O -4.09 -0.19 -0.79", "O 2.08 0.17 -3.32", "Si -4.38 -1.70 -1.39", "O -1.96 1.64 -0.90", "Si -5.47 -4.39 -1.71", "Si 1.68 -7.91 -1.62", "Si -0.17 -10.12 -1.07", "O 2.94 -6.93 -1.13", "O -3.51 -6.10 -3.93"]}}, "orbital_levels_from_the_vacuum_eV": {"about": "A thin slab's edges differ from a thick crystal's, and may be those of either face. An empty level within 1.2 eV of the vacuum is left out.", "r²SCAN+rVV10": {"clean_slab_over_the_whole_zone": {"highest_filled": -8.0, "lowest_empty": -2.19}, "free_adsorbate": {"highest_filled": -6.05}, "with_the_adsorbate_on_the_mesh": {"highest_filled": -6.92, "lowest_empty": -1.5, "shares_of_those_on_the_adsorbate": [0.15, 0.14]}}, "HSE06": {"clean_slab_over_the_whole_zone": {"highest_filled": -8.93, "lowest_empty": -2.01}, "free_adsorbate": {"highest_filled": -6.67}, "with_the_adsorbate_on_the_mesh": {"highest_filled": -7.68, "lowest_empty": -1.31, "shares_of_those_on_the_adsorbate": [0.74, 0.18]}}}, "runs_below": "They are those on the slab with its adsorbate, and any that ran out of memory. The references' had like inputs, and are left out with their warnings. The first steps were stopped after six on purpose, which the DFT code can call a failure.", "run_times": ["run in the DFT code that needed more memory, 3 runs: 30 to 796 s each on 8 vCPUs (AMD EPYC, Intel Xeon).", "relaxations with a learned potential, and not DFT (111 atoms): 44 s on one shared H100.", "search for poses with the learned potential PET-MAD-S 1.6.0 and D3 (111 atoms): 1,740 s on 16 vCPUs (AMD EPYC).", "r²SCAN+rVV10 first steps from several poses in the DFT code, 4 runs (111 atoms): 293 to 485 s each on 8 vCPUs (AMD EPYC, Intel Xeon).", "r²SCAN+rVV10 relaxation, 4 runs (111 atoms): 72 to 307 s each on 8 vCPUs (AMD EPYC, Intel Xeon).", "r²SCAN+rVV10 single point, 3 runs (111 atoms): 102 to 321 s each on 8 vCPUs (AMD EPYC).", "rev-vdW-DF2 and RPBE single points, 2 runs (111 atoms): 37 to 69 s each on 8 vCPUs (AMD EPYC, Intel Xeon).", "HSE06 single point, 2 runs (111 atoms): 273 to 426 s each on 8 vCPUs (AMD EPYC, Intel Xeon).", "ωB97M-V single point, 2 runs (111 atoms): 566 to 1,139 s each on 16 vCPUs (AMD EPYC, Intel Xeon)."]}